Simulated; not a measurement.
{"formula": "C9H14Br5Cu2N", "space_group": "P-1", "property": "orbital make-up of the electronic states", "method": {"name": "r²SCAN+rVV10, with Löwdin's projections of the states", "program": "our DFT code", "known_error": "In our tests on 61 crystals, our DFT code and VASP agreed within 0.05 eV on a centre and 1 point on a share nine times in ten, but another choice of orbitals often changes a share by 10 to 60% of itself, and typically moves a centre by 0.1 eV, or by 0.3 for an early metal's d and 0.7 for a metal's p."}, "notes": ["Our DFT code projects the states on free atoms' orbitals, made orthogonal by Löwdin's method, and our own script averages over energy, so counts and shares are approximate.", "A shell's centre is the mean energy of the middle 80% of its filled states, over all its element's atoms, and its marks are the means around their 10% and 90% points. Its count includes its share of the bonds, so a formally empty shell has one too.", "What a shell has below the lowest energy that is counted, as in the 2s bands of N, O and F, is left out, so its count can be short.", "Energies are from the valence-band top, and states are counted down to −12 eV. A shell may have gaps between its marks, so its centre is a mean and needn't be a level. Weight in a distant band can pull a mark far out, and the centre too.", "The shares of the highest filled and the lowest empty state are means over any states that are degenerate with them. Those within 0.3 eV can differ, since a flatter band nearby can outweigh that state.", "The rest of the states lies in shells that aren't named, such as most elements' outer s, or in no orbital, as between the atoms. Most metals' empty p shells aren't projected on, so their neighbours' counts and shares take in part of that weight.", "These states are calculated without spin–orbit coupling, which would split Br 4p.", "The remaining notes are on the crystal's structure and ground state.", "r²SCAN binds monovalent Cu in halides too weakly against divalent Cu and the metal, by 0.3 to 0.5 eV for each Cu atom in our tests against measurement. So it makes the real CuCl, CuBr and CuI unstable, and halides with less Cu too stable.", "Without a U, the gap in r²SCAN+rVV10 of a compound with moments on an open d shell can be several times too narrow.", "r²SCAN+rVV10 can choose the wrong magnetic order, or give one to a crystal that really has none."], "structure": {"cell": {"a": 6.332, "b": 11.656, "c": 12.135, "alpha": 108.37, "beta": 100.43, "gamma": 102.5}, "sites": [["N", "2i", 0.0232, 0.3676, 0.2142], ["H", "2i", 0.1005, 0.477, 0.1085], ["H", "2i", 0.1173, 0.4962, 0.8215], ["H", "2i", 0.1179, 0.1961, 0.3052], ["H", "2i", 0.144, 0.3091, 0.0001], ["H", "2i", 0.1413, 0.5425, 0.3612], ["H", "2i", 0.133, 0.7203, 0.6793], ["H", "2i", 0.1735, 0.637, 0.9495], ["H", "2i", 0.2456, 0.4194, 0.3867], ["H", "2i", 0.2371, 0.5986, 0.7063], ["H", "2i", 0.2576, 0.0196, 0.2132], ["H", "2i", 0.2882, 0.1351, 0.912], ["H", "2i", 0.3077, 0.7499, 0.8248], ["H", "2i", 0.3498, 0.4941, 0.2909], ["H", "2i", 0.3367, -0.0162, 0.0149], ["Cu", "2i", 0.1464, 0.8892, 0.4423], ["Cu", "2i", 0.459, 0.2574, 0.6658], ["C", "2i", 0.0467, 0.5678, 0.8692], ["C", "2i", 0.1129, 0.2616, 0.1566], ["C", "2i", 0.1506, 0.1824, 0.218], ["C", "2i", 0.1655, 0.2465, 0.0477], ["C", "2i", 0.1791, 0.6797, 0.746], ["C", "2i", 0.2047, 0.4636, 0.3222], ["C", "2i", 0.2328, 0.083, 0.1666], ["C", "2i", 0.2497, 0.147, 0.9977], ["C", "2i", 0.2798, 0.0643, 0.0559], ["Br", "2i", 0.138, 0.0259, 0.6416], ["Br", "2i", 0.1677, 0.3256, 0.5684], ["Br", "2i", 0.2087, 0.7922, 0.2484], ["Br", "2i", 0.4622, 0.3842, 0.8625], ["Br", "2i", 0.4665, 0.8361, 0.5296]], "relaxed_in": "r²SCAN+rVV10", "starting_structure": "a measured one from the Crystallography Open Database"}, "values": {"filled_shells": {"N 2p": {"electrons_per_atom": 2.4, "centre_eV": -6.83, "lower_mark_eV": -8.8, "upper_mark_eV": -4.3}, "H 1s": {"electrons_per_atom": 0.6, "centre_eV": -5.77, "lower_mark_eV": -9.0, "upper_mark_eV": -3.8}, "Cu 3d": {"electrons_per_atom": 9.5, "centre_eV": -2.17, "lower_mark_eV": -3.8, "upper_mark_eV": -0.8}, "C 2p": {"electrons_per_atom": 2.9, "centre_eV": -5.2, "lower_mark_eV": -8.9, "upper_mark_eV": -1.7}, "Br 4p": {"electrons_per_atom": 5.5, "centre_eV": -2.12, "lower_mark_eV": -4.3, "upper_mark_eV": -0.5}}, "shares_within_0.3_eV_of_the_valence_band_top_percent": {"Br 4p": 75, "Cu 3d": 23, "C 2p": 1, "the rest": 2}, "shares_within_0.3_eV_of_the_conduction_band_bottom_percent": {"Br 4p": 52, "Cu 3d": 45, "C 2p": 1, "the rest": 2}, "shares_of_the_highest_filled_state_percent": {"Br 4p": 73, "Cu 3d": 24, "C 2p": 1, "the rest": 2}, "shares_of_the_lowest_empty_state_percent": {"Br 4p": 50, "Cu 3d": 47, "C 2p": 1, "the rest": 2}}, "ground_state": {"method": "r²SCAN+rVV10", "program": "our DFT code", "energy_above_hull_meV_per_atom": 123, "magnetic_order": "antiferromagnetic"}, "notes_on_the_results": {"notes": ["The remaining notes are on the crystal's structure and ground state.", "Its volume ends 5% smaller than in the measured structure from which it began. The calculation leaves out thermal and zero-point expansion."]}, "run_times": {"this_property": ["Our DFT code, r²SCAN+rVV10 single point with density of states (62 atoms, 45 k-points, 300-point k-mesh for the density of states, spin-polarised): 17 min on 16 vCPUs (AMD EPYC)."]}}